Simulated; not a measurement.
{"material": "amorphous Si₇₇Al₁₅Na₈ oxide", "family": "silicate glasses and oxynitrides", "design": {"base": "Si", "second": "Al", "second_percent": 15, "third": "Na", "third_percent": 8, "fourth": null, "fourth_percent": 0, "nitrogen": 0}, "nominal_atomic_percent": {"Al": 5.35, "Na": 2.85, "O": 64.35, "Si": 27.45}, "method": "One cell of this glass, which learned potentials quenched from the melt and DFT then relaxed. One cell's values scatter about the glass's. Springs kept the hot anions from pairing. So fast a quench leaves more disorder than a real glass has, and the composition may really crystallise or unmix. VASP then calculated the cells in r²SCAN+rVV10 at one k-point, without spin. A cell counts as relaxed if no force is over 0.15 eV/Å. A learned potential proposes how the ions follow a strain or a field, and directions in which it slides are pinned. That can leave one cell's modulus a fifth too high. The moduli are Voigt's averages, an upper bound. Neighbours are counted within 1.32 times the cation's usual distance to its three nearest anions, and their means are over the cations. The mean bond length averages each kind of bond's median. The formation energy is from the elements' crystals and molecules, whose runs had their own cutoff and k-meshes, with no correction. The electrons' responses are plain r²SCAN's. The spectrum is of independent electrons on a finer mesh, with the empty bands raised by HSE06's shift. Tauc's line is fitted where α is 30,000 to 200,000 per cm, and no gap is given where it ends well below the cells' lowest transitions. The index is at 633 nm, from ε∞ in a finite field, with that spectrum's dispersion.", "check_against_measurements": {"summary": "Against measurements on dense films and bulk glasses of oxides and oxynitrides, this method's mean error, and its root-mean-square error in a change, were: density 1% low and 5% (45 cases); Young's modulus 18% low and 21% (29 cases); index 1% high and 3% (34 cases); dielectric constant κ 3% low and 37% (76 cases); Tauc gap 13% low and 23% (31 cases, and 1 with no value). Over amorphous materials of all sorts, they were 1% high and 2% for 50 bond lengths, and 1% high and 13% for 53 coordination numbers. No formation energy or thermal conductivity was compared.", "properties": {"density": {"bar": "met", "least_change_taken_as_resolved": "12%"}, "Young's modulus": {"bar": "missed, with an error in a change of 21% (23% among films), against a bar of 11% and 64% for predicting no change", "least_change_taken_as_resolved": "26%"}, "refractive index": {"bar": "missed, with an error in a change of 4.1% among films, against a bar of 3.5% and 19% for predicting no change", "least_change_taken_as_resolved": "7%"}, "dielectric constant κ": {"bar": "missed, with an error in a change of 37% (45% among films), against a bar of 15% and 90% for predicting no change", "least_change_taken_as_resolved": "45%"}, "Tauc gap": {"bar": "missed, with an error in a change of 23%, against a bar of 9% and 39% for predicting no change", "least_change_taken_as_resolved": "26%"}, "mean bond length": {"bar": "missed, with an error in a change of 2.7% among films, against a bar of 2% and 22% for predicting no change", "least_change_taken_as_resolved": "4%"}, "mean coordination number": {"bar": "missed, with an error in a change of 13% (15% among films), against a bar of 10% and 69% for predicting no change", "least_change_taken_as_resolved": "17%"}}}, "atoms_in_the_cell": {"Al": 6, "Na": 2, "O": 64, "Si": 27}, "density_g_per_cm3": 2.082, "youngs_modulus_gpa": 55.144, "mean_coordination": 4.057, "mean_bond_length_angstrom": 1.698, "formation_energy_ev_per_atom": -2.944, "static_dielectric_constant": 3.892, "refractive_index": 1.438, "tauc_gap_ev": 7.071, "bulk_modulus_gpa": 32.006, "shear_modulus_gpa": 22.733, "electronic_dielectric_constant": 2.046, "hse06_gap_between_levels_at_gamma_ev": 5.833, "failures": [], "structure_from_the_learned_potential": {"cubic_cell_side_angstrom": 11.7, "positions_angstrom": {"Al": [[6.632, 2.216, 9.738], [5.699, 4.208, 5.549], [8.599, 5.709, 0.481], [10.744, 5.744, 2.863], [0.251, 6.71, 8.897], [3.425, 6.654, 5.654]], "Na": [[5.198, 0.655, 0.116], [8.109, 9.569, 11.592]], "O": [[9.6, 9.606, 1.877], [1.295, 1.764, 10.825], [7.332, 5.166, 1.857], [4.879, 4.299, 1.286], [2.738, 6.718, 10.855], [4.583, 6.016, 8.924], [11.061, 7.295, 2.185], [8.064, 1.493, 10.423], [4.454, 8.61, 10.863], [7.522, 3.57, 5.874], [9.684, 4.755, 1.581], [10.628, 1.267, 9.905], [6.873, 3.293, 8.396], [8.393, 5.128, 10.599], [4.931, 0.252, 6.69], [9.644, 11.6, 0.255], [3.308, 7.41, 4.136], [5.074, 5.696, 6.21], [1.496, 3.603, 1.168], [7.199, 11.654, 7.795], [8.232, 9.255, 7.649], [3.603, 4.305, 10.57], [6.474, 1.397, 4.71], [3.926, 1.007, 4.343], [0.514, 8.34, 9.329], [10.691, 0.582, 2.579], [2.181, 1.765, 6.034], [3.578, 2.221, 0.362], [9.026, 10.874, 9.568], [0.301, 10.568, 1.698], [8.987, 4.791, 7.974], [8.134, 3.042, 3.29], [1.955, 9.209, 11.36], [9.047, 1.413, 5.074], [9.673, 11.395, 7.039], [6.867, 8.563, 9.868], [0.462, 10.904, 10.186], [9.295, 5.45, 3.885], [11.019, 8.838, 11.584], [5.149, 6.574, 2.464], [5.145, 10.23, 8.812], [8.869, 7.166, 8.963], [0.154, 6.203, 7.227], [10.824, 5.743, 9.779], [0.356, 4.76, 3.28], [2.782, 5.41, 2.568], [1.338, 0.419, 3.969], [5.817, 4.406, 3.83], [1.63, 1.043, 1.572], [0.887, 3.576, 7.401], [5.379, 1.091, 9.253], [2.37, 5.339, 6.027], [1.931, 5.562, 8.77], [9.161, 2.251, 7.494], [3.163, 7.866, 1.477], [8.937, 7.397, 0.649], [1.092, 1.08, 8.365], [6.566, 7.225, 7.638], [4.815, 2.846, 6.058], [3.885, 7.676, 6.992], [6.158, 10.559, 11.351], [5.896, 2.944, 11.118], [2.253, 2.959, 3.623], [11.354, 1.554, 6.226]], "Si": [[3.252, 5.655, 9.768], [0.63, 0.25, 2.536], [5.053, 6.725, 7.54], [8.583, 4.508, 2.815], [8.532, 10.785, 8.016], [0.542, 9.322, 10.593], [5.72, 5.082, 2.391], [5.019, 1.356, 5.507], [3.537, 6.85, 2.665], [0.966, 2.005, 7.048], [0.47, 0.785, 9.829], [10.39, 10.999, 1.56], [10.236, 8.222, 1.18], [2.407, 1.569, 4.449], [5.613, 9.579, 10.262], [9.281, 5.643, 9.346], [7.788, 2.312, 4.7], [1.957, 2.195, 0.518], [3.109, 8.125, 11.581], [1.325, 5.115, 7.199], [5.596, 11.655, 8.153], [7.618, 8.053, 8.533], [8.156, 3.505, 7.511], [1.719, 4.195, 2.692], [9.827, 1.193, 6.473], [4.519, 3.497, 11.633], [9.303, 0.526, 10.47]]}}, "structure_relaxed_by_dft": {"cubic_cell_side_angstrom": 11.665, "positions_angstrom": {"Al": [[6.569, 2.2, 9.685], [5.694, 4.182, 5.541], [8.55, 5.658, 0.45], [10.705, 5.728, 2.829], [0.26, 6.657, 8.889], [3.457, 6.642, 5.675]], "Na": [[5.419, 0.719, 0.543], [8.086, 9.562, 11.526]], "O": [[9.504, 9.557, 1.864], [1.311, 1.783, 10.747], [7.303, 5.114, 1.819], [4.841, 4.226, 1.311], [2.811, 6.693, 10.883], [4.598, 5.946, 8.944], [11.016, 7.275, 2.144], [8.011, 1.496, 10.369], [4.422, 8.692, 10.857], [7.503, 3.54, 5.845], [9.66, 4.73, 1.547], [10.59, 1.273, 9.883], [6.858, 3.316, 8.377], [8.333, 5.076, 10.533], [4.929, 0.191, 6.574], [9.576, 11.571, 0.258], [3.389, 7.406, 4.159], [5.078, 5.659, 6.227], [1.536, 3.647, 1.12], [7.191, 11.641, 7.735], [8.2, 9.229, 7.62], [3.563, 4.235, 10.562], [6.455, 1.383, 4.618], [3.914, 1.003, 4.252], [0.498, 8.294, 9.303], [10.569, 0.548, 2.621], [2.206, 1.752, 5.995], [3.561, 2.138, 0.409], [8.993, 10.843, 9.534], [0.25, 10.53, 1.706], [8.956, 4.821, 7.911], [8.128, 3.011, 3.254], [1.894, 9.145, 11.36], [9.019, 1.388, 5.063], [9.684, 11.369, 7.026], [6.83, 8.576, 9.854], [0.453, 10.874, 10.163], [9.26, 5.43, 3.854], [10.918, 8.839, 11.524], [5.158, 6.55, 2.406], [5.136, 10.219, 8.747], [8.863, 7.171, 8.996], [0.152, 6.151, 7.224], [10.795, 5.685, 9.767], [0.349, 4.743, 3.249], [2.785, 5.429, 2.585], [1.319, 0.413, 3.946], [5.817, 4.405, 3.828], [1.459, 1.105, 1.551], [0.948, 3.547, 7.423], [5.313, 1.15, 9.092], [2.392, 5.333, 6.031], [1.934, 5.565, 8.784], [9.15, 2.258, 7.476], [3.18, 7.904, 1.513], [8.871, 7.347, 0.618], [1.074, 1.031, 8.308], [6.575, 7.167, 7.664], [4.81, 2.808, 6.01], [3.897, 7.637, 7.041], [6.165, 10.645, 11.271], [5.866, 2.879, 11.109], [2.252, 2.957, 3.582], [11.335, 1.602, 6.175]], "Si": [[3.257, 5.612, 9.786], [0.551, 0.254, 2.546], [5.063, 6.672, 7.568], [8.558, 4.481, 2.783], [8.516, 10.761, 7.974], [0.507, 9.291, 10.557], [5.701, 5.046, 2.374], [5.004, 1.328, 5.425], [3.563, 6.858, 2.674], [0.994, 1.989, 7.014], [0.467, 0.785, 9.786], [10.299, 10.951, 1.568], [10.157, 8.188, 1.153], [2.398, 1.564, 4.403], [5.588, 9.63, 10.222], [9.252, 5.623, 9.314], [7.773, 2.291, 4.667], [1.93, 2.2, 0.5], [3.108, 8.133, 11.579], [1.348, 5.09, 7.2], [5.574, 11.634, 8.059], [7.606, 8.04, 8.54], [8.14, 3.508, 7.485], [1.727, 4.205, 2.662], [9.821, 1.203, 6.451], [4.481, 3.422, 11.621], [9.256, 0.535, 10.434]]}}, "run_times": ["melt and quench on the learned potential PET-MAD-S 1.6 (with VASP's single points, to correct its pressure), 6 runs (98 to 99 atoms): 2,858 to 3,470 s each on 4 vCPUs (Intel Xeon).", "r²SCAN+rVV10 relaxation in VASP, 6 runs (98 to 99 atoms): 628 to 3,158 s each on 16 vCPUs (AMD EPYC).", "r²SCAN response to a field in VASP, 4 runs (98 to 99 atoms): 751 to 1,991 s each on 16 vCPUs (AMD EPYC, Intel Xeon).", "r²SCAN response to a field in VASP (again, by damped steps, as the Born charges had missed their sum rule), 3 runs (98 to 99 atoms): 2,230 to 2,301 s each on 16 vCPUs (AMD EPYC).", "r²SCAN+rVV10 force constants in VASP, 4 runs (98 to 99 atoms): 852 to 1,800 s each on 16 vCPUs (AMD EPYC, Intel Xeon).", "r²SCAN+rVV10 elastic constants in VASP, 6 runs (98 to 99 atoms): 1,684 to 2,516 s each on 16 vCPUs (AMD EPYC, Intel Xeon).", "HSE06 levels in VASP, 4 runs (98 to 99 atoms): 118 to 185 s each on 16 vCPUs (AMD EPYC).", "r²SCAN optical spectrum in VASP, 4 runs (98 to 99 atoms): 801 to 1,360 s each on 16 vCPUs (AMD EPYC, Intel Xeon)."]}